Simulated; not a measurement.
{"film": "amorphous In–Ga–Zn oxide (In:Ga:Zn = 1:3:2)", "defect": "an oxygen vacancy", "method": "Plane-wave PAW DFT in VASP 6.6.1, with the potentials In_d, Ga_d_GW, Zn, O and H, at 450 eV, in a periodic amorphous cell of about 72 metal atoms, made self-consistent at the one k-point (¼, ¼, ¼). Each run begins with a rough one in PBEsol, which in a charged cell gives a BRMIX warning, as it starts from neutral atoms. Every run is a single point at a structure that r²SCAN relaxed in our DFT code, in a cell that a learned potential had quenched. A defect's structure is a minimum from a search about one site. It needn't be the lowest there, nor its charge the stable one. The cell has one defect for about 100 O, and a uniform background cancels any charge. Its O are matched to the perfect film's by the least movement, which also names any vacant site, and a distance from the defect is from the nearest of that site and its H. r²SCAN and LAK are meta-GGAs, and HSE06 is a screened hybrid. A shift is a core electron's binding energy, as XPS sees it, less its element's mean in the perfect cell. An initial-state shift has no hole, and is that of the depth of r²SCAN's 1s level, for the metals too. A shift with the hole comes from the cost in total energy of taking an electron from one atom's O 1s, In 3d, Ga 2p or Zn 2p shell and out of the cell, while the valence electrons relax, without spin, and the atoms and the other core electrons are held. That cost less the 1s level's depth is set against its mean over eight O, or two atoms of that metal, drawn at random from the perfect cell, and the difference is added to the initial-state shift. A defect's cell is aligned with the perfect one on the levels of the half of the atoms that lie furthest from the defect. The atoms described are any hydroxyl's O, the nearest metal to any H on metal and, where electrons are trapped, the nearby metal or pair of metals whose spheres gain most s electrons in r²SCAN. Beside an H, those must also match the metals that hold the electrons in our DFT code. If that leaves no O or no metal, the most changed one is added, which is that within 4 Å whose 1s level the defect moves most, up or down. In, Ga and Zn count as bonded to O within 2.65, 2.35 and 2.5 Å, and to H within 2.45, 2.2 and 2.25, and H to O within 1.3.", "film's_making": "The film is modelled by 8 cubic, periodic and stoichiometric cells of 168 atoms, with no surface and no hydrogen of their own. A learned potential cooled each from a melt, at 10 K/ps from 1,900 to 700 K, at no pressure. r²SCAN relaxed the cells to zero pressure, though a cube keeps a shear stress of about 1 GPa, and aged them: it put a vacancy (neutral, and +2) or a proton at each O, or a hydride beside each metal atom, relaxed, undid that and relaxed again, and kept any form that was over 0.04 eV lower with no O–O or metal–metal bond. A wider search can still find lower ones. A sputtered or ALD film isn't made so, and its structure may differ.", "known_errors": "An initial-state shift can have the wrong sign beside a defect: in our first 450 or so defects, r²SCAN's hole added 0.4 to 1.0 eV at a hydroxyl, and took 0.3 to 1.0 eV from a metal with trapped electrons, 0.2 ± 0.1 from a hydride's metal and 0.1 ± 0.2 from an O beside a vacancy. Beside a charged defect that was alone, with no free carriers, the shifts would be roughly 0.2 eV higher for each positive charge and lower for each negative one, which can be 100% of them, and that isn't added. The few drawn atoms leave the zero of the shifts with a hole unsure by about 0.04 eV, or 8% of a shift of 0.5 eV. In five defects' cells, a cutoff of 600 eV or four k-points moved r²SCAN's shifts by at most 0.01 eV, or 2% of their mean size. Between gases, such shifts were within about 5% of those of PySCF with all electrons, though each metal had only two or three gases. No larger cell was tried, and no second code has repeated a film.", "lab_check": "Against hydroxyls' measured O 1s shifts in eight crystalline hydroxides and oxyhydroxides, r²SCAN's were 14% (0.16 eV) off on average, mostly too small, which passes our bar of 25%. LAK's and HSE06's were 12% off. In amorphous InGaZnO₄, ZnGa₂O₄ and ZnAl₂O₄, seven separations of O 1s from a metal's line, less the same in that metal's own oxide, were 92% (0.23 eV) off in r²SCAN, which misses that bar, though the sources themselves scatter by 0.1 to 0.3 eV. The shifts of metal–metal bonds in GaSe and InSe had the right sign and were 33% too small, but are too few for a test. No shift at a vacancy or a hydride was checked.", "series": "XPS shifts: oxygen vacancies in amorphous In–Ga–Zn oxide (In:Ga:Zn = 1:3:2)", "cell": {"name": "cell 1, site 116", "atoms_with_no_defect": "In12 Ga36 Zn24 O96", "side_Å": 12.82, "film's_density_g/cm³": 5.48}, "charge": "0", "metals_about_the_vacant_site_in_the_perfect_film": "InGa3", "atoms_within_4_Å_of_the_defect_or_described_below,_by_their_numbers_in_this_cell,_xyz_in_Å": "the vacant site: 0.00 0.00 0.00; Ga 21: -0.03 -1.12 -0.90; Ga 15: -0.64 -0.27 1.38; Ga 34: 2.10 0.71 -0.81; O 132: 0.91 2.11 -0.61; O 136: -1.43 -0.32 -1.90; In 5: -1.38 1.88 -0.71; O 157: -1.67 1.26 1.28; O 163: 1.28 -0.38 -2.12; O 154: 2.65 -0.37 0.58; O 145: 0.65 0.24 2.72; O 98: 0.32 -2.96 -0.73; O 137: -1.57 -1.69 2.08; Ga 46: 2.12 -0.78 2.25; Zn 49: -0.56 -3.14 1.14; O 164: 1.21 -2.45 2.34; In 4: -0.20 0.22 -3.69; O 96: -1.39 2.33 -2.82", "atoms": [{"line": "O 1s of atom 132", "is": "the most changed O within 4 Å", "neighbours_(and_how_many_O_each_metal_has)": "Ga at 1.85 Å (4 O), Ga at 1.86 Å (4 O), In at 2.30 Å (6 O)", "from_the_defect_Å": 2.38, "in_the_perfect_film": "Ga at 1.82 Å (4 O), Ga at 1.86 Å (5 O), In at 2.25 Å (6 O)", "moved_from_there_Å": 0.21, "initial-state_shift_in_r²SCAN_eV": 0.68, "of_which_the_change_from_the_perfect_film_eV": 0.45, "shift_with_the_hole_eV": {"r²SCAN": 0.63, "LAK": 0.68, "HSE06": 0.67}}, {"line": "Ga 2p of atom 21", "is": "a metal with a share of the trapped electrons", "neighbours": "O at 1.88, 1.90 and 1.94 Å; nearest metal Ga at 2.51 Å", "from_the_defect_Å": 1.44, "in_the_perfect_film": "O at 1.81, 1.82, 1.87 and 1.91 Å; nearest metal Ga at 2.85 Å", "moved_from_there_Å": 0.48, "s_electrons_gained_in_r²SCAN": 0.07, "initial-state_shift_in_r²SCAN_eV": 0.29, "of_which_the_change_from_the_perfect_film_eV": 0.15, "shift_with_the_hole_eV": {"r²SCAN": -0.18, "LAK": -0.18, "HSE06": -0.2}}, {"line": "Ga 2p of atom 15", "is": "a metal with a share of the trapped electrons", "neighbours": "O at 1.84, 1.85 and 1.92 Å; nearest metal Ga at 2.51 Å", "from_the_defect_Å": 1.55, "in_the_perfect_film": "O at 1.79, 1.82, 1.86 and 1.86 Å; nearest metal Ga at 3.01 Å", "moved_from_there_Å": 0.39, "s_electrons_gained_in_r²SCAN": 0.07, "initial-state_shift_in_r²SCAN_eV": 0.05, "of_which_the_change_from_the_perfect_film_eV": 0.1, "shift_with_the_hole_eV": {"r²SCAN": -0.41, "LAK": -0.43, "HSE06": -0.45}}], "other_atoms_within_4_Å": {"columns": "the atom (and its neighbours), its distance from the defect in Å, its initial-state shift in r²SCAN, and the change in that from the perfect film, in eV", "rows": ["Ga 34 (4 O, was 5 O) 2.36 0.46 0.26", "O 136 (In2GaZn, was InGaZn) 2.40 0.16 0.42", "In 5 (6 O) 2.43 0.21 0.07", "O 157 (InGa2) 2.46 0.12 0.20", "O 163 (InGa2Zn) 2.50 0.50 0.15", "O 154 (Ga2Zn) 2.74 0.08 0.20", "O 145 (Ga3) 2.80 0.64 -0.15", "O 98 (Ga2Zn) 3.07 0.33 -0.30", "O 137 (GaZn2) 3.11 -0.33 -0.20", "Ga 46 (4 O) 3.19 0.35 0.03", "Zn 49 (5 O) 3.39 0.16 0.01", "O 164 (Ga2Zn2) 3.60 0.71 -0.07", "In 4 (6 O) 3.71 0.37 0.19", "O 96 (In3Ga) 3.92 0.09 -0.11"]}, "initial-state_shifts_in_r²SCAN_of_the_cell's_95_O": {"mean_change_from_the_perfect_film_of_the_10_within_4_Å_eV": 0.06, "greatest_eV": {"here": 0.71, "at_the_same_sites_in_the_perfect_film": 0.79}, "number_over_+0.8_eV": {"here": 0, "at_the_same_sites_in_the_perfect_film": 0}}, "mean_seconds_for_one_hole_on_16_vCPUs,_with_the_last_two_starting_from_r²SCAN's_orbitals": {"the start in PBEsol": 286, "r²SCAN": 477, "LAK": 438, "HSE06": 2564}, "run_times": ["r²SCAN ground state, with core levels and field gradients, in VASP, 2 runs (167 to 168 atoms): 764 to 909 s each on 16 vCPUs (AMD EPYC, Intel Xeon).", "single points with a core hole in r²SCAN, then LAK, then HSE06, in VASP, 3 runs (167 atoms): 2,680 to 4,608 s each on 16 vCPUs (AMD EPYC, Intel Xeon).", "LAK ground state, with core levels and field gradients, in VASP (167 atoms): 1,279 s on 16 vCPUs (AMD EPYC).", "HSE06 ground state, with core levels and field gradients, in VASP (167 atoms): 4,097 s on 16 vCPUs (AMD EPYC)."]}